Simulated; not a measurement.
{"formula": "Cu2ZnMnS4", "space_group": "I-42m", "property": "band gap", "method": {"name": "HSE06, without phonons or spin–orbit coupling", "program": "dft", "known_error": "In our tests HSE06 and r²SCAN disagreed on which magnets are half-metals, as on Co₂MnSi and Co₂FeSi, and we have no test of one spin's gap against measurement."}, "notes": ["HSE06 exaggerates a metal's splitting of the spins, and can make a half-metal of one that really has no such gap, or no moments.", "The calculation keeps the crystal's symmetry, so it could miss a gap that needs orbitals or charges to order, or atoms to pair.", "The remaining notes are on the crystal's structure and ground state.", "Without a U, r²SCAN can turn an insulating sulfide or selenide with moments into a metal, as r²SCAN did GaV₄S₈ in our tests, though most such metals had no gap in HSE06 either.", "r²SCAN can give a metal moments that are too large, or that the real one lacks, and can choose the wrong order."], "caution": "The crystal's structure or ground state is in some doubt; see the notes after the results.", "structure": {"cell": {"a": 5.303, "c": 10.574}, "sites": [["Cu", "4d", 0, 0.5, 0.25], ["Zn", "2a", 0, 0, 0], ["Mn", "2b", 0, 0, 0.5], ["S", "8i", 0.2482, 0.2482, 0.3712]], "relaxed_in": "r²SCAN", "starting_structure": "a calculated one from the Alexandria database"}, "values": {"band_gap_eV": 0.0, "gap_of_one_spin_eV": 3.63}, "ground_state": {"method": "r²SCAN", "program": "dft", "energy_above_hull_meV_per_atom": 33, "band_gap_eV": 0.0, "magnetic_order": "ferrimagnetic"}, "notes_on_the_results": {"notes": ["It is a half-metal in HSE06: the minority spin has a gap of 3.63 eV, with the Fermi level about 0.5 eV above the gap's lower edge.", "In r²SCAN it is a half-metal too.", "The remaining notes are on the crystal's structure and ground state.", "The Mn ions lie on a symmetry axis and, by a rough count from the net moment, may have their d level partly filled. Uniform strains that split it led to no clearly lower state, but no run started from a Jahn–Teller distortion that alternates from ion to ion. So r²SCAN could have missed a gap that needs such a distortion, or an order of the orbitals or charges."]}, "run_times": {"this_property": ["HSE06 single point with band energies, 2 runs (8 atoms, 5×5×5 k-mesh, bands at 10 k-points, spin-polarised): 4.8 to 6.6 min each on 16 vCPUs (AMD EPYC).", "PBEsol+U single point, 2 runs (8 atoms, 16 k-points, spin-polarised): 6 to 7 s each on 4 vCPUs (AMD EPYC).", "PBEsol+U search for the lowest filling of the orbitals (8 atoms, 16 k-points, spin-polarised, light settings): 5 s on 4 vCPUs (AMD EPYC).", "Together these used 3.1 vCPU-hours."]}}